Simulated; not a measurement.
{"formula": "Co3Mn3Nb2O16", "space_group": "P1", "property": "band gap", "method": {"name": "HSE06, without phonons or spin–orbit coupling", "program": "dft", "known_error": "In our tests on 44 magnetic insulators of 3d metals, HSE06 missed the measured gap, mostly an edge of absorption, by 0.7 eV on average, and was usually too wide."}, "notes": ["The least direct gap is taken within one spin.", "HSE06's band edges were sought on its k-mesh, at points where the ground state's bands lie at or near their edges, and where its own levels pointed to a narrower gap. So a place that symmetry doesn't fix is usually taken from those bands, and is only rough.", "Excitations within a partly filled d shell can absorb light far below this gap.", "Coordinates of k are in the reciprocal axes of the conventional cell.", "The remaining notes are on the crystal's structure and ground state.", "r²SCAN+U can choose the wrong magnetic order, or give one to a crystal that really has none.", "With a U, an order of the d orbitals can distort a crystal far more than it really does."], "caution": "The crystal's structure or ground state is in some doubt; see the notes after the results.", "values": {"band_gap_eV": 2.57, "gap_type": "between opposite spins", "valence_top_at": "near k = (0.33, 0.64, 0.08)", "conduction_bottom_at": "Γ", "least_direct_gap_eV": 2.67, "least_direct_gap_at": "zone-boundary point k = (0, 0.5, 0.5)", "sizes_of_the_largest_moments_within_atomic_spheres_μB": {"Mn": 2.66, "Co": 1.12, "O": 0.12}}, "structure": {"cell": {"a": 5.658, "b": 5.675, "c": 9.158, "alpha": 89.05, "beta": 89.3, "gamma": 60.11}, "sites": [["Co", "1a", 0, 0, 0], ["Co", "1a", 0.1606, 0.668, 0.4981], ["Co", "1a", 0.6552, 0.1737, 0.4995], ["Mn", "1a", 0, 0.4955, 0.9966], ["Mn", "1a", 0.4936, 0, 0.9957], ["Mn", "1a", 0.6556, 0.6681, 0.4964], ["Nb", "1a", 0.1541, 0.1592, 0.715], ["Nb", "1a", 0.4972, 0.4863, 0.2168], ["O", "1a", 0.1615, 0.6651, 0.1125], ["O", "1a", 0.1654, 0.1656, 0.1037], ["O", "1a", 0.314, 0.3162, 0.8792], ["O", "1a", 0.3152, 0.8708, 0.8795], ["O", "1a", 0.3384, 0.3599, 0.3827], ["O", "1a", 0.3399, 0.8027, 0.3809], ["O", "1a", 0.4847, 0.5042, 0.6019], ["O", "1a", 0.4929, 0.9994, 0.6123], ["O", "1a", 0.6633, 0.6675, 0.1131], ["O", "1a", 0.665, 0.1574, 0.1136], ["O", "1a", 0.7882, 0.3608, 0.3797], ["O", "1a", 0.8284, 0.838, 0.4001], ["O", "1a", 0.8318, 0.8336, 0.8982], ["O", "1a", 0.8669, 0.3193, 0.8805], ["O", "1a", 0.9883, 0.9972, 0.6116], ["O", "1a", 0.9888, 0.5055, 0.6119]], "relaxed_in": "r²SCAN+U (U = 2.3 eV on Co and 1.7 eV on Mn)", "starting_structure": "a calculated one from the Materials Project"}, "ground_state": {"method": "r²SCAN+U", "program": "dft", "energy_above_hull_meV_per_atom": 95, "band_gap_eV": 1.49, "magnetic_order": "ferromagnetic", "kind_of_order_is_decided_in_this_method": false}, "notes_on_the_results": {"notes": ["The valence top is in the majority spin, and the conduction bottom in the other.", "The remaining notes are on the crystal's structure and ground state.", "The crystal's relaxation began in space group Cm with 24 atoms in the primitive cell, and didn't keep that symmetry.", "The magnetic order is undecided, since the lowest states are too close to rank with confidence."]}, "run_times": {"this_property": ["HSE06 single point with band energies (24 atoms, 32 k-points, bands at 7 k-points, spin-polarised): 2.6 min on 16 vCPUs (AMD EPYC)."]}}